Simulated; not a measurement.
{"formula": "La4Pd2O", "space_group": "I4/mmm", "property": "plasma frequency and Fermi velocity", "method": {"name": "r²SCAN", "program": "The DFT code and BoltzTraP2 26.3.1", "known_error": "In our tests on 28 metals, its plasma frequencies missed the measured ones by 13% in the median and were mostly too high, most of all in the magnets Fe and FeSn, at 1.7 and 2.6 times the measured."}, "notes": ["BoltzTraP2 interpolated the bands from 712 irreducible k-points. The sums over the Fermi surface are at 300 K, without spin–orbit coupling. The plasma frequency is Drude's, unscreened. All electrons are taken to have one mean free path λ, which isn't calculated. Correlations that make electrons heavier are left out.", "These are the figures of the magnetic order that is given, and can change much with that order."], "caution": "The crystal's structure or ground state is in some doubt; see the notes after the results.", "structure": {"cell": {"a": 4.984, "c": 14.763}, "sites": [["La", "4c", 0, 0.5, 0], ["La", "4e", 0, 0, 0.1904], ["Pd", "4e", 0, 0, 0.3762], ["O", "2a", 0, 0, 0]], "relaxed_in": "r²SCAN", "starting_structure": "a calculated one from the Alexandria database"}, "values": {"plasma_frequency_eV": 2.71, "rms_fermi_velocity_1e5_m_per_s": 3.0, "resistivity_times_mean_free_path_1e-16_ohm_m2": 22.7, "lowest_plasma_frequency_eV": 1.71, "highest_plasma_frequency_eV": 3.1, "resistivity_times_mean_free_path_along_best_axis_1e-16_ohm_m2": 17.9, "resistivity_times_mean_free_path_along_worst_axis_1e-16_ohm_m2": 47.8, "spin_polarisation_of_current_percent": 12}, "ground_state": {"method": "r²SCAN", "program": "dft", "energy_above_hull_meV_per_atom": 78, "magnetic_order": "ferromagnetic", "kind_of_order_is_decided_in_this_method": false}, "notes_on_the_results": {"notes": ["The plasma frequency is 3.10 eV in the ab plane and 1.71 along c, with a root mean square of 2.71.", "The resistivity times λ is 17.9 × 10⁻¹⁶ Ω m² in the ab plane and 47.8 along c, with a harmonic mean of 22.7.", "The mean plasma frequency is 2.03 eV for the majority spin and 1.80 eV for the minority spin, which add in squares. In these sums the two spins have 0.46 and 0.36 states per eV and atom, with root-mean-square velocities of 3.01 and 2.98 × 10⁵ m/s. With one relaxation time, the current's spin polarisation is 12%, in favour of the majority spin.", "The remaining notes are on the crystal's structure and ground state.", "The magnetic order is undecided, since the lowest states are too close to rank with confidence. DFT often gives a metal weak moments that the real one lacks, so this one's may not be real."]}, "run_times": {"this_property": ["r²SCAN single point with band energies, 7 runs (7 atoms, 512 k-points, spin-polarised): from 13 s (bands at 46 k-points) to 36 s (bands at 320 k-points) on 16 vCPUs, summing to 3.3 min.", "BoltzTraP2, band interpolation and Boltzmann transport, 4 runs (7 atoms, 12 bands): from 4 s (46 irreducible k-points) to 10 s (712 irreducible k-points) on 4 vCPUs (AMD EPYC), summing to 25 s.", "Together these used 54 vCPU-minutes."]}}